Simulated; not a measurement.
{"formula": "Na3Ba2SrBiSb2", "space_group": "Amm2", "property": "Mössbauer parameters", "of": {"nucleus": "121Sb"}, "method": {"name": "r²SCAN+rVV10", "program": "dft", "known_error": "In our tests its isomer shifts missed 16 measured ones by 0.5 mm/s on average, and its quadrupole couplings missed 83 measured ones of various elements, three of them Sb's, by 10% in the median."}, "notes": ["The parameters are for atoms at rest. Velocities are for the γ ray of 37.13 keV. The coupling is eQVzz, for the ground level's tabulated quadrupole moment Q of −543 mb (Stone, IAEA, INDC(NDS)-0833, 2021).", "The isomer shift is against InSb, from the density at the nucleus by a straight line that is fitted to the measured shifts of 16 sites. In our tests that line put InSb itself at +0.47 mm/s, and not at zero. How well it ranks similar crystals hasn't been tested.", "Spin–orbit coupling is left out, which can move the gradients at and beside Bi and Sb. In our tests it moved some heavy elements' by next to nothing, and Bi's in Bi₂Se₃ by over half.", "Where the asymmetry is near 1, the signs and Vzz's axis say little.", "The remaining notes are on the crystal's structure and ground state.", "Without spin–orbit coupling, the gap in r²SCAN+rVV10 of a compound of Pb, Bi or Po can be far wider than the real one, as it is in PbTe and Bi₂Te₃.", "With spin–orbit coupling a gap in r²SCAN+rVV10 is usually too narrow, so it needn't be nearer the real one than the gap without."], "structure": {"cell": {"a": 5.005, "b": 14.462, "c": 8.503}, "sites": [["Na", "2a", 0, 0, 0], ["Na", "4d", 0, 0.1212, 0.3671], ["Ba", "4e", 0.5, 0.2112, 0.0302], ["Sr", "2b", 0.5, 0, 0.6606], ["Bi", "2b", 0.5, 0, 0.251], ["Sb", "4d", 0, 0.1618, 0.7408]], "relaxed_in": "r²SCAN+rVV10", "starting_structure": "a calculated one from the Open Quantum Materials Database"}, "values": {"sites": {"Sb": {"isomer_shift_mm_per_s": 1.31, "quadrupole_coupling_mm_per_s": -1.35, "Vzz_1e21_V_per_m2": 3.09, "asymmetry": 0.96, "Vzz_axis": "towards a neighbouring Na"}}}, "ground_state": {"method": "r²SCAN+rVV10", "program": "dft", "energy_above_hull_meV_per_atom": 2, "magnetic_order": "none"}, "notes_on_the_results": {"notes": ["By Löwdin's projections, Sb's valence shell holds 1.55 s and 4.21 p electrons, of which the p orbital along the axis of Vzz holds 1.41 electrons, and the two across it 1.40 each on average. These counts move charge from anions to cations, so they compare only between sites with like neighbours, and to about 0.03 electron. In our tests an imbalance of under 0.2 electron followed the gradient poorly. In a few test crystals an s electron was worth about −19 mm/s of shift, and a p electron +1."]}, "run_times": {"this_property": ["r²SCAN+rVV10 single point with electric field gradients (9 atoms, 120 k-points): 45 s on 4 vCPUs (Intel Xeon).", "r²SCAN+rVV10 single point (9 atoms, 120 k-points): 52 s on 4 vCPUs (Intel Xeon).", "Together these used 6.5 vCPU-minutes."]}}